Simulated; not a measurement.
{"formula": "MnGa", "space_group": "C2/m", "property": "electric field gradients and quadrupole couplings", "method": {"name": "r²SCAN", "program": "dft", "known_error": "In our tests on 74 crystals, none a known magnet or with a U, 83 quadrupole couplings lay typically 10% from the measured ones, but small ones can be far off, and in four salts with nearly degenerate d orbitals Fe's Mössbauer splittings were mostly 1.6 to 3 times too large."}, "notes": ["The gradients are for atoms at rest. Vzz is the tensor's principal value of largest size. A coupling is the size of eQVzz/h, for the isotope's tabulated quadrupole moment Q (Stone, IAEA, INDC(NDS)-0833, 2021). A site's number counts its element's sites in the structure's order.", "The gradients are those of the magnetic state, whose order, uneven filling of the orbitals or slight distortion can give a site a gradient or an asymmetry that the structure's symmetry forbids. Where it makes a site's atoms differ, the largest is given. An NQR line leaves out the hyperfine field of that order, which would split it.", "The remaining notes are on the crystal's structure and ground state.", "r²SCAN can give a metal moments that are too large, or that the real one lacks, and can choose the wrong order.", "r²SCAN's large moments on Mn made several metals' volumes over 5% too large in our tests."], "caution": "Some of these results are doubtful; see the notes after them.", "structure": {"cell": {"a": 17.987, "b": 2.82, "c": 4.512, "beta": 90.32}, "sites": [["Mn", "4i", 0.0608, 0, 0.1895], ["Mn", "4i", 0.1848, 0, 0.5709], ["Ga", "4i", 0.3135, 0, 0.9193], ["Ga", "4i", 0.4379, 0, 0.3097]], "relaxed_in": "r²SCAN", "starting_structure": "a calculated one from the Alexandria database"}, "values": {"sites": {"Mn1": {"Vzz_1e21_V_per_m2": 4.99, "asymmetry": 0.02, "isotope": "55Mn", "quadrupole_coupling_size_MHz": 39.8, "highest_NQR_line_MHz": 11.9}, "Mn2": {"Vzz_1e21_V_per_m2": 3.0, "asymmetry": 0.04, "isotope": "55Mn", "quadrupole_coupling_size_MHz": 24.0, "highest_NQR_line_MHz": 7.19}, "Ga1": {"Vzz_1e21_V_per_m2": -5.37, "asymmetry": 0.08, "Vzz_axis": "at 33° to its shortest bond (to Mn)", "isotope": "69Ga", "quadrupole_coupling_size_MHz": 22.2, "highest_NQR_line_MHz": 11.1}, "Ga2": {"Vzz_1e21_V_per_m2": -3.98, "asymmetry": 0.18, "Vzz_axis": "at 46° to its shortest bond (to Mn)", "isotope": "69Ga", "quadrupole_coupling_size_MHz": 16.5, "highest_NQR_line_MHz": 8.27}}}, "ground_state": {"method": "r²SCAN", "program": "dft", "energy_above_hull_meV_per_atom": 49, "magnetic_order": "antiferromagnetic"}, "notes_on_the_results": {"notes": ["By Löwdin's projections, Ga1's p orbital along the axis of Vzz holds 0.96 electrons, and the two across it 0.78 each on average; Ga2's p orbital along the axis of Vzz holds 0.97 electrons, and the two across it 0.82 each on average. These counts move charge from anions to cations, so they compare only between sites with like neighbours, and to about 0.03 electron. In our tests an imbalance of under 0.2 electron followed the gradient poorly.", "At Mn1 and Mn2, a coarser mesh of k-points may change the gradient by up to a quarter, or by 0.04 × 10²¹ V/m² where it is small.", "The remaining notes are on the crystal's structure and ground state.", "The crystal lies 49 meV per atom above another structure of this formula, one from the Materials Project in space group P4/mmm."]}, "run_times": {"this_property": ["r²SCAN single point with electric field gradients, 2 runs (16 atoms, spin-polarised): 52 s (384 k-points) and 95 s (1,080 k-points) on 16 vCPUs (AMD EPYC).", "r²SCAN single point (16 atoms, 384 k-points, spin-polarised): 62 s on 16 vCPUs (AMD EPYC).", "Together these used 56 vCPU-minutes."]}}